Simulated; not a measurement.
{"formula": "LiBa4Np3O12", "space_group": "R-3", "property": "magnetic ground state among collinear orders", "method": {"name": "r²SCAN+U (U = 1 eV on Np)", "program": "dft", "known_error": "Our tests don't give its error for the magnetic order of a compound of Np or Pu, and it can choose the wrong order, or give one to a crystal that really has none."}, "notes": ["The moments are spins alone, and a site's is that within a sphere whose radius is about 0.4 of its atom's shortest bond.", "A label such as O2 counts that element's sites, in the structure's order.", "The values with spin–orbit coupling rest on a further run, with no atom moved and the spins started along c. All the others leave it out. A small change in an actinide's spin doesn't show that the coupling matters little.", "The moments on neptunium are the spins alone, without the orbital moment, which opposes the spin and is usually as large or larger. The real moments on neptunium, and their order, may be quite different, or they may vanish.", "With spin–orbit coupling a gap in r²SCAN+U is usually too narrow, so it needn't be nearer the real one than the gap without."], "caution": "Some of these results are doubtful; see the notes after them.", "structure": {"cell": {"a": 12.252, "c": 7.561}, "sites": [["Li", "3a", 0, 0, 0], ["Ba", "3b", 0, 0, 0.5], ["Ba", "9d", 0.5, 0, 0.5], ["Np", "9e", 0.5, 0, 0], ["O", "18f", 0.02, 0.2587, 0.539], ["O", "18f", 0.0684, 0.179, 0.1832]], "relaxed_in": "r²SCAN+U (U = 1 eV on Np)", "starting_structure": "a calculated one from the Alexandria database"}, "values": {"magnetic_order": "ferromagnetic", "kind_of_order_is_decided_in_this_method": false, "net_moment_μB_per_formula_unit": 6.0, "magnetisation_T": 0.21, "site_moments_μB": {"Np": 1.74, "O2": -0.09}, "with_spin_orbit": {"sizes_of_spin_moments_μB": {"Np": 1.62}, "net_spin_moment_μB_per_formula_unit": 5.65}, "without_it_on_the_same_k_points": {"sizes_of_spin_moments_μB": {"Np": 1.74}, "net_spin_moment_μB_per_formula_unit": 6.0}, "list_of_orders": [{"order": "spins opposed in 1/3 of the Np–Np pairs at 4.34 Å, 2/3 at 6.13 Å and 2/3 at 6.16 Å", "energy_meV_per_magnetic_atom": 0.0}, {"order": "parallel spins", "energy_meV_per_magnetic_atom": 0}, {"order": "spins opposed in 1/3 of the Np–Np pairs at 4.34 Å, 1/3 at 6.13 Å and 2/3 at 6.16 Å", "energy_meV_per_magnetic_atom": 0.3}, {"order": "spins opposed in 2/3 of the Np–Np pairs at 4.34 Å, 2/3 at 6.13 Å and 1/3 at 6.16 Å", "energy_meV_per_magnetic_atom": 1.3}, {"order": "spins opposed in all of the Np–Np pairs at 4.34 Å, none at 6.13 Å and none at 6.16 Å", "energy_meV_per_magnetic_atom": 2.6}]}, "ground_state": {"method": "r²SCAN+U", "program": "dft", "energy_above_hull_meV_per_atom": 6}, "notes_on_the_results": {"notes": ["By their coarse meshes of k-points, the list's energies can be several meV off.", "The crystal's relaxation began in space group Im-3m with 20 atoms in the primitive cell, and didn't keep that symmetry.", "The magnetic order is undecided, since the lowest states are too close to rank with confidence. One of them has opposed spins and no net moment, and the values are for another. The pairs that O bridges at over 140° are Np–O–Np at 4.34 Å (161°).", "This is the lowest state found from eight collinear starts. The list's distances and energies, per Np, are from rougher runs with fewer k-points, on the structure relaxed from parallel spins. With the full k-points, and relaxed only where that promised a gain, the best other state lies 0.3 meV per Np higher. The gap depends on the order: in r²SCAN+U and on the same k-points, another state, with opposed spins and no net moment, has a gap that is 0.18 eV wider. The list leaves out further states, from +1.3 up.", "The electrons with a U may settle in several states, and this is the lowest that a search found in this cell. The orbitals with a U have less symmetry than the starting structure, and the atoms were free to follow. An order of f orbitals can distort a crystal far more here than it really does. A run that starts from free atoms' orbitals, with high parallel spins, ends instead in another insulating state. That lies 12 meV per atom above the lowest state that a search of the orbitals finds, with both on a starting guess that a learned potential had relaxed and DFT hadn't."]}}